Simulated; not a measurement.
{"formula": "SrCu2GeS4", "space_group": "C2", "property": "elastic stiffness", "method": {"name": "r²SCAN, from the stresses under strains of about 1% with the atoms relaxed, at 0 K", "program": "dft", "known_error": "In our tests of r²SCAN on semiconductors and insulators without moments, the bulk modulus was typically 6% from the measured one (167 crystals), and the shear modulus 4%, mostly too high (57)."}, "notes": ["The constants are the independent ones, in Voigt's notation, with x along a and y in the plane of a and b.", "The first three moduli are a polycrystal's, as Hill's means of Reuss's and Voigt's bounds, and they give the sound speeds and the Debye temperature. The hydrostatic bulk modulus is a single crystal's, in the limit of zero pressure. The minimum conductivity is Cahill's estimate of what vibrations alone would carry in the same solid fully disordered, at high temperature, and isn't the crystal's.", "An elastically stable crystal can still have unstable vibrations.", "The remaining notes are on the crystal's structure and ground state.", "r²SCAN puts Cu's and Ag's filled d levels too high, so such a compound's gap is typically 0.6 to 1.1 eV too narrow, and can close."], "values": {"bulk_modulus_GPa": 45.3, "shear_modulus_GPa": 21.6, "young_modulus_GPa": 55.8, "poisson_ratio": 0.29, "elastically_stable": true, "elastic_constants_GPa": {"C11": 79.1, "C12": 50.3, "C13": 22.4, "C22": 118, "C23": 22.3, "C33": 54.3, "C44": 21.2, "C55": 11.4, "C66": 33.2, "C15": -0.5, "C25": -2.7, "C35": 2.3, "C46": -3.3}, "density_g_per_cm3": 4.07, "hydrostatic_bulk_modulus_GPa": 41.5, "bulk_modulus_bounds_GPa": [41.5, 49.0], "shear_modulus_bounds_GPa": [19.5, 23.6], "universal_anisotropy_index": 1.2, "bulk_over_shear_modulus": 2.1, "young_moduli_along_x_y_z_GPa": [54.3, 83.7, 46.6], "linear_compressibilities_along_x_y_z_per_TPa": [6.71, 2.82, 14.6], "longitudinal_sound_speed_km_per_s": 4.26, "transverse_sound_speed_km_per_s": 2.3, "mean_sound_speed_km_per_s": 2.57, "debye_temperature_K": 276, "minimum_lattice_thermal_conductivity_W_per_m_K": 0.64}, "measured": ["Measured on Cu2SrGeS4 (trigonal): density 4 g/cm³ (experimental density).", "Measured on Cu2SrGeS4 (trigonal): density 4.12 g/cm³ (from lattice parameters, X-ray)."], "structure": {"cell": {"a": 10.274, "b": 6.196, "c": 7.14, "beta": 131.76}, "sites": [["Sr", "2a", 0, 0, 0], ["Cu", "4c", 0.1915, 0.9521, 0.6235], ["Ge", "2b", 0, 0.5046, 0.5], ["S", "4c", 0.1649, 0.7196, 0.8349], ["S", "4c", 0.1693, 0.2846, 0.4922]], "relaxed_in": "r²SCAN", "starting_structure": "a calculated one from the Alexandria database"}, "ground_state": {"method": "r²SCAN", "program": "dft", "energy_above_hull_meV_per_atom": 38, "magnetic_order": "none"}, "notes_on_the_results": {"notes": ["The remaining notes are on the crystal's structure and ground state.", "The crystal lies 38 meV per atom above another structure of this formula, one from the Materials Project in space group P3_221."]}, "run_times": {"this_property": ["r²SCAN relaxation in a fixed cell for the elastic constants, 9 runs (8 atoms, 108 k-points): from 7 s (1 step) to 21 s (5 steps) on 16 vCPUs (AMD EPYC), summing to 2.0 min."]}}